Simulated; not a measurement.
{"formula": "NaRhUS3", "space_group": "Cmcm", "property": "magnetic ground state among collinear orders", "method": {"name": "r²SCAN", "program": "dft", "known_error": "On compounds of Ce, Yb and the actinides in our tests, it told rightly whether a magnet has a net moment or is an antiferromagnet in 29 of 41, and gave moments to 30 of 43 that have no magnetic order. Its competing phases and elements may have used any of our builds. Put on one zero, their energies agreed within 0.13 meV per atom in nine of ten, but about one magnetic run in fifty ended in another state."}, "notes": ["The moments are spins alone, and a site's is that within a sphere whose radius is about 0.4 of its atom's shortest bond.", "A label such as S1 counts that element's sites, in the structure's order.", "The values with spin–orbit coupling rest on a further run, with no atom moved and the spins started along c. All the others leave it out. A small change in an actinide's spin doesn't show that the coupling matters little.", "A partly filled 5f shell has several states in r²SCAN, and a calculation can end in one that is up to 0.1 eV per atom above the lowest, with another gap and another ranking of the magnetic orders.", "The moments on uranium are the spins alone, without the orbital moment, which opposes the spin and is usually as large or larger. The real moments on uranium, and their order, may be quite different, or they may vanish.", "r²SCAN puts the filled 5f levels of uranium too high and the empty ones too low, which can close a gap.", "r²SCAN can give a metal moments that are too large, or that the real one lacks, and can choose the wrong order."], "caution": "Some of these results are doubtful; see the notes after them.", "structure": {"cell": {"a": 3.687, "b": 13.467, "c": 10.115}, "sites": [["Na", "4c", 0, 0.245, 0.25], ["Rh", "4c", 0, 0.525, 0.25], ["U", "4a", 0, 0, 0], ["S", "4c", 0, 0.9206, 0.25], ["S", "8f", 0, 0.3628, 0.5659]], "relaxed_in": "r²SCAN", "starting_structure": "a calculated one from the Alexandria database"}, "values": {"magnetic_order": "antiferromagnetic", "kind_of_order_is_decided_in_this_method": false, "net_moment_μB_per_formula_unit": 0.0, "site_moments_μB": {"Rh": [0.27, -0.27], "U": [1.37, -1.37], "S1": [0.05, -0.05], "S2": [0.08, -0.08]}, "with_spin_orbit": {"sizes_of_spin_moments_μB": {"Rh": 0.2, "U": 1.19}}, "without_it_on_the_same_k_points": {"sizes_of_spin_moments_μB": {"Rh": 0.17, "U": 1.37}}, "list_of_orders": [{"order": "the ground state's order (spins opposed in none of the U–U pairs at 3.69 Å, none at 5.06 Å and all at 6.98 Å)", "energy_meV_per_magnetic_atom": -0.7}, {"order": "parallel spins on U with Rh opposed", "energy_meV_per_magnetic_atom": 0}, {"order": "spins opposed in none of the U–U pairs at 3.69 Å, half at 5.06 Å and all at 6.98 Å", "energy_meV_per_magnetic_atom": 9.1}, {"order": "spins opposed in none of the U–U pairs at 3.69 Å, half at 5.06 Å and none at 6.98 Å", "energy_meV_per_magnetic_atom": 9.4}, {"order": "spins opposed in all of the U–U pairs at 3.69 Å, all at 5.06 Å and half at 6.98 Å", "energy_meV_per_magnetic_atom": 29}]}, "ground_state": {"method": "r²SCAN", "program": "dft", "energy_above_hull_meV_per_atom": 110}, "notes_on_the_results": {"notes": ["By their coarse meshes of k-points, the list's energies can be several meV off.", "The magnetic order is undecided, since the lowest states are too close to rank with confidence. One of them has a net moment of 1.0 μB per formula unit, and the values are for another. Spins are parallel out to 6.26 Å, and opposed in all of the U–U pairs at 6.98 Å and in none at 7.37 Å. The spins form alternating (010) layers, 6.7 Å apart.", "This is the lowest state found from 11 collinear starts. The list's distances and energies, per U, are from rougher runs with fewer k-points, on the structure relaxed from parallel spins. With the full k-points, and relaxed only where that promised a gain, this state lies 0.8 meV per U below the state whose large U spins are parallel. Relaxing this order promised next to no gain, so its structure is the one to which the parallel start relaxed. The list leaves out further states, from +13.4 up."]}}